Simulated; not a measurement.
{"formula": "Mo3Zn2N", "space_group": "P4_132", "property": "optical response and colour of a metal", "method": {"name": "r²SCAN", "program": "dft", "known_error": "In our tests on 21 metals, its reflectance near 633 nm missed the measured one by 4 percentage points in the median, but by 19 to 28 in copper, TiN and AuAl₂, and in an earlier test by 38 in VN."}, "notes": ["The spectrum is that of independent particles, without local fields or spin–orbit coupling. The free electrons' damping isn't calculated, but taken as 0.1 eV. The transitions between bands are smeared by 0.1 eV, and their lifetimes, which would smooth peaks and dips, are left out.", "A reflectance is a flat surface's at normal incidence, and the colour is that of its mirror reflection in daylight. They and ε are means over polarisations. The film is free-standing and has that mean ε, and the sunlight is AM1.5G. The sphere is far smaller than the wavelength, and a value for a range is a mean over photon energy.", "The lowest plasmon is taken as the first energy at which ε₁ rises through zero with an ε₂ under 2, or under 5 if that zero is sharp. The strongest peak of energy loss can lie far higher. Over 8 eV ε₁ often grazes zero, so the plasmon can be many eV wide, and another zero could have counted. Its energy hasn't been tested against measurement."], "values": {"unscreened_plasma_energy_of_free_electrons_eV": 2.25, "lowest_plasmon_eV": 17.22, "interband_onset_eV": null, "reflectance_percent": {"450 nm": 51, "550 nm": 53, "633 nm": 54, "650 nm": 54}, "permittivity_at_633_nm": {"ε1": 2.2, "ε2": 23}, "interband_ε2": {"0.5 eV": 91, "0.75 eV": 92, "1 eV": 58, "1.25 eV": 39, "1.5 eV": 25, "2 eV": 23, "3 eV": 18, "5 eV": 9.3}, "colour_CIELAB": {"L*": 78, "a*": 1, "b*": 2, "C*": 2}, "sunlight_absorbed_by_an_opaque_piece_percent": 40, "daylight_through_a_10_nm_film_percent": 21, "absorption_of_a_small_sphere_in_water_um2_per_um3": {"400 to 700 nm": 12, "700 to 1350 nm": 4.6}, "mean_interband_ε2_from_800_to_2500_nm": 60}, "structure": {"cell": {"a": 6.771}, "sites": [["Mo", "12d", 0.125, 0.2061, 0.4561], ["Zn", "8c", 0.0699, 0.0699, 0.0699], ["N", "4a", 0.375, 0.375, 0.375]], "relaxed_in": "r²SCAN", "starting_structure": "a calculated one from the Alexandria database"}, "ground_state": {"method": "r²SCAN", "program": "dft", "energy_above_hull_meV_per_atom": 33, "magnetic_order": "none"}, "notes_on_the_results": {"notes": ["The DFT code found the electrons' ground state again for the spectrum, with its own PAW datasets, at the structure that an earlier build had relaxed. The spectrum's ε₁ includes, at each photon energy, the part from the empty bands above those that are summed, and from the atoms' cores where their datasets allow that.", "The mean ε₁ first rises through zero at 0.10 eV, but with an ε₂ of 415 that is too damped to count as a plasmon. The lowest zero that is sharp, or has little loss, is the plasmon at 17.22 eV.", "The mean ε₂ of the transitions between bands is already over 1 at 0.3 eV, the lowest energy that is looked at, so no onset is given. A clear window, in which it stays under 1 just above the plasmon, is looked for only where the plasmon lies under 5 eV.", "The absorption of a small sphere of it in water has no strong, clear peak between 0.5 and 5 eV, but rises to 53 μm² per μm³ by 5 eV. The sphere's plasmon needs ε₁ near −3.5 and a small ε₂.", "ε₁ only grazes zero at the plasmon of 17.22 eV, so a small change in ε₁ would remove that crossing. At energies just above the plasmon it stays under 0.02, and it turns negative again at 17.34 eV. Its widest positive stretch after that is from 19.39 eV to the spectrum's end, at 24.00 eV."]}, "run_times": {"this_property": ["r²SCAN single point with independent-particle optics (24 atoms, 256 k-points, 160 empty bands, k·p interpolation between the k-points): 34 s on 16 vCPUs (Intel Xeon)."]}}